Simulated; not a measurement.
{"formula": "Sn(NH2)2F2", "space_group": "C2/m", "property": "phonon spectrum", "method": {"name": "harmonic phonons by finite displacements in r²SCAN+rVV10", "program": "The DFT code for the forces and phonopy 4.13 for the interpolation, with our own scripts for the force constants and sums", "known_error": "In our tests of r²SCAN on insulators without moments, the highest optical frequency at Γ, without any longitudinal shift, was typically 1.3% from the measured one (91 crystals) and the entropy at 298 K 1.2% (62), with nine in ten within about 6 and 4%, but one soft polar mode was 30% too low."}, "notes": ["The force constants are from frozen waves at 14 distinct wavevectors, on a superlattice that is at least 11 Å across.", "The LO–TO splitting is from Born charges and ε∞ found by perturbation theory with r²SCAN.", "The optical frequencies at Γ are without the shift of the longitudinal modes.", "The sums over the modes are given whether or not the crystal survives to each temperature, and leave out anharmonicity and thermal expansion.", "An instability between the calculated wavevectors could be missed, as could a weak one to a uniform strain.", "The Debye temperature is that of a Debye spectrum with the same mean frequency, and can lie far from the usual one, which rests on the sound waves.", "Wavevectors q are in the reciprocal axes of the conventional cell.", "The values leave out spin–orbit coupling.", "The remaining notes are on the crystal's structure and ground state.", "The gap in r²SCAN+rVV10 is typically 20 to 30% too narrow, by our tests."], "caution": "Some of these results are doubtful; see the notes after them.", "values": {"has_imaginary_modes": false, "highest_frequency_cm-1": 3514, "optical_frequencies_at_gamma_cm-1": [122, 131, 135, 174, 299, 300, 355, 429, 449, 499, 526, 583, 671, 738, 825, 826, 940, 965, 1534, 1615, 3339, 3343, 3478, 3488], "highest_longitudinal_frequency_at_gamma_cm-1": 3514, "frequencies_at_zone_boundary_cm-1": {"q = (1, 0, 0)": [25, 39, 112, 124, 139, 182, 190, 281, 285, 345, 435, 480, 486, 570, 574, 682, 723, 821, 825, 950, 967, 1572, 1581, 3349, 3381, 3479, 3493], "q = (1, 0, 1/2)": [28, 71, 116, 124, 132, 144, 220, 262, 293, 356, 428, 508, 525, 540, 573, 634, 749, 813, 833, 949, 961, 1568, 1598, 3343, 3372, 3483, 3493], "q = (0, 0, 1/2)": [38, 51, 92, 114, 129, 145, 212, 285, 296, 347, 432, 478, 483, 567, 577, 667, 741, 807, 832, 955, 959, 1559, 1594, 3341, 3345, 3478, 3502], "q = (1/2, 1/2, 1/2)": [74, 106, 131, 157, 159, 194, 244, 276, 294, 429, 457, 486, 501, 527, 574, 636, 707, 883, 936, 1008, 1020, 1567, 1576, 3338, 3342, 3478, 3478], "q = (1/2, 1/2, 0)": [87, 102, 142, 158, 174, 184, 249, 280, 291, 417, 452, 476, 502, 525, 574, 660, 688, 874, 898, 1013, 1020, 1553, 1582, 3340, 3341, 3478, 3478]}, "dispersion_cm-1": {"(ζ, 0, 0)": {"ζ = 0": [0, 0, 0, 122, 131, 135, 214, 299, 300, 355, 429, 449, 516, 557, 583, 671, 745, 825, 826, 940, 965, 1541, 1615, 3343, 3381, 3478, 3494], "ζ = 1/2": [17, 27, 78, 122, 137, 151, 208, 289, 295, 350, 432, 458, 508, 559, 582, 676, 735, 823, 826, 945, 966, 1551, 1604, 3346, 3381, 3478, 3494], "ζ = 1": [25, 39, 112, 124, 139, 182, 190, 281, 285, 345, 435, 480, 486, 570, 574, 682, 723, 821, 825, 950, 967, 1572, 1581, 3349, 3381, 3479, 3493]}, "(0, ζ, 0)": {"ζ = 0": [0, 0, 0, 122, 131, 174, 194, 299, 300, 355, 449, 473, 499, 526, 583, 671, 738, 826, 861, 965, 978, 1534, 1615, 3339, 3343, 3478, 3488], "ζ = 1/2": [87, 102, 144, 163, 168, 184, 248, 280, 292, 426, 439, 481, 502, 524, 574, 660, 689, 874, 897, 1013, 1019, 1554, 1582, 3338, 3342, 3478, 3478], "ζ = 1": [25, 39, 112, 124, 139, 182, 190, 281, 285, 345, 435, 480, 486, 570, 574, 682, 723, 821, 825, 950, 967, 1572, 1581, 3349, 3381, 3479, 3493]}, "(0, 0, ζ)": {"ζ = 0": [0, 0, 0, 122, 131, 135, 211, 299, 300, 355, 429, 449, 513, 556, 583, 671, 750, 825, 826, 940, 965, 1540, 1615, 3342, 3343, 3478, 3502], "ζ = 1/4*": [26, 33, 66, 116, 134, 140, 211, 291, 299, 351, 432, 456, 505, 561, 580, 669, 745, 809, 836, 944, 965, 1548, 1606, 3342, 3344, 3478, 3502], "ζ = 1/2": [38, 51, 92, 114, 129, 145, 212, 285, 296, 347, 432, 478, 483, 567, 577, 667, 741, 807, 832, 955, 959, 1559, 1594, 3341, 3345, 3478, 3502]}}, "density_of_states": {"bin_width_cm-1": 200, "percent_of_modes": [22, 12, 21, 7, 12, 3, 0, 7, 1, 0, 0, 0, 0, 0, 0, 0, 7, 7]}, "mean_frequency_cm-1": 976, "mean_frequency_by_element_cm-1": {"Sn": 188, "N": 610, "H": 1714, "F": 259}, "debye_temperature_of_the_mean_frequency_K": 1872, "widest_gap_cm-1": 1722, "branch_groups": [{"branches": 9, "range_cm-1": [0, 301], "kinetic_energy_percent": {"F": 46, "Sn": 28, "N": 19}}, {"branches": 6, "range_cm-1": [345, 584], "kinetic_energy_percent": {"N": 52, "F": 30}}, {"branches": 2, "range_cm-1": [630, 768], "kinetic_energy_percent": {"H": 80, "N": 19}}, {"branches": 4, "range_cm-1": [807, 1022], "kinetic_energy_percent": {"H": 89}}, {"branches": 2, "range_cm-1": [1534, 1615], "kinetic_energy_percent": {"H": 93}}, {"branches": 2, "range_cm-1": [3337, 3381], "kinetic_energy_percent": {"H": 95}}, {"branches": 2, "range_cm-1": [3476, 3514], "kinetic_energy_percent": {"H": 92}}], "zero_point_energy_meV_per_atom": 181.4, "vibrational_free_energy_meV_per_atom": {"50 K": 181, "100 K": 180, "200 K": 173, "298 K": 161, "600 K": 100, "1000 K": -24}, "vibrational_entropy_J_per_K_mol_atoms": {"50 K": 1.3, "100 K": 4.0, "200 K": 9.3, "298 K": 13.8, "600 K": 24.7, "1000 K": 34.5}, "isochoric_heat_capacity_J_per_K_mol_atoms": {"50 K": 2.4, "100 K": 5.5, "200 K": 10.0, "298 K": 13.1, "600 K": 17.8, "1000 K": 20.4}, "isochoric_specific_heat_at_298_K_J_per_g_K": 0.623, "mean_on_site_force_constant_N_per_m": {"Sn": 436, "N": 651, "H": 259, "F": 104}, "rms_displacement_along_one_axis_at_298_K_Å": null, "rms_displacement_along_one_axis_at_0_K_Å": null, "rms_displacement_by_axis_at_298_K_Å": null}, "structure": {"cell": {"a": 10.676, "b": 3.265, "c": 4.974, "beta": 107.35}, "sites": [["Sn", "2a", 0, 0, 0], ["N", "4i", 0.3891, 0, 0.7629], ["H", "4i", 0.294, 0, 0.7696], ["H", "4i", 0.3872, 0, 0.5567], ["F", "4i", 0.1195, 0, 0.7548]], "relaxed_in": "r²SCAN+rVV10", "starting_structure": "a measured one, of the deuterated compound, from the Crystallography Open Database"}, "ground_state": {"method": "r²SCAN+rVV10", "program": "dft", "energy_above_hull_meV_per_atom": 0, "magnetic_order": "none"}, "notes_on_the_results": {"notes": ["No mode is imaginary at the wavevectors that were calculated. Between them the interpolation dips to 4i cm⁻¹ in a few modes, which is probably its own error.", "The zone's boundary is listed only where a wave doubles the cell. The softest mode there has 63% of its kinetic energy on Sn, 20% on F and 15% on N, and moves the atoms mostly along b.", "The displacements are unsettled and may be far off, and the sums at 50 to 200 K are less sure than the rest, since they rest on the longest waves, which the interpolation makes too soft.", "The dispersion's lines are in the reciprocal axes of the conventional cell, and run from Γ up to the wave that doubles the primitive cell. A point with * is interpolated, which is least sure for the lowest branches, and can make a real mode imaginary. At ζ = 0 the longitudinal modes have their shift for that direction. Here the interpolation may well make the lowest modes too soft."]}, "run_times": {"this_property": ["r²SCAN+rVV10 single point, 81 runs: from 7 s (9 atoms, 128 k-points) to 20 s (18 atoms, 64 k-points) on 4 vCPUs (AMD EPYC), summing to 18 min.", "r²SCAN+rVV10 single point, 88 runs (36 atoms, 32 k-points): 7 to 14 s each on 16 vCPUs (AMD EPYC), summing to 15 min.", "r²SCAN DFPT permittivity and Born charges with their ground state (9 atoms, 120 k-points, further k-points of its own for the field's response): 10 s on 16 vCPUs (AMD EPYC).", "phonopy, phonon spectrum and thermal properties from given force constants (9 atoms): 5 s on 4 vCPUs (Intel Xeon).", "phonopy, phonon density of states from given force constants (9 atoms): 3 s on 4 vCPUs (Intel Xeon).", "phonopy, phonon dispersion from given force constants (9 atoms): 1 s on 4 vCPUs (Intel Xeon).", "Together these used 5.2 vCPU-hours."]}}